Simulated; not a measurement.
{"formula": "MoTe2", "space_group": "P-6m2", "property": "relaxed structure and formation energy", "method": {"name": "r²SCAN+rVV10", "program": "dft", "known_error": "On layered crystals in our tests, it missed measured formation enthalpies by 0.08 eV per atom and volumes by 1.9% on average. Its competing phases and elements may have used any of our builds. Put on one zero, their energies agreed within 0.13 meV per atom in nine of ten, but about one magnetic run in fifty ended in another state."}, "notes": ["A learned potential took the relaxation's first steps, and DFT finished it. No distortion of lower symmetry was looked for, except any that an order of spins or orbitals brings, so the crystal may be unstable against one.", "The values with spin–orbit coupling rest on a further run, with no atom moved. All the others leave it out.", "The hull is built from a list of measured and predicted phases of these elements, in the same method. Most of those were relaxed by a learned potential and then loosely by DFT, which in a few left the potential's cell as it was.", "In our tests the cohesive energies of 22 transition metals missed by 0.4 eV per atom on average, and a compound carries its elements' errors in proportion.", "The formation energy is relative to bcc Mo and trigonal Te.", "Without spin–orbit coupling, a narrow gap in r²SCAN+rVV10 of a compound of Sb, Te, Hg or Tl can be too wide as well as too narrow.", "With spin–orbit coupling a gap in r²SCAN+rVV10 is usually too narrow, so it needn't be nearer the real one than the gap without."], "caution": "Some of these results are doubtful; see the notes after them.", "structure": {"cell": {"a": 3.537, "c": 7.83}, "sites": [["Mo", "1a", 0, 0, 0], ["Te", "2h", "1/3", "2/3", 0.2294]], "relaxed_in": "r²SCAN+rVV10", "before_relaxation": {"source": "a calculated one from the Alexandria database", "space_group": "P-6m2", "cell": {"a": 3.553, "c": 8.366}, "sites": [["Mo", "1a", 0, 0, 0], ["Te", "2h", "1/3", "2/3", 0.2165]]}}, "values": {"formation_energy_eV_per_atom": -0.272, "energy_above_hull_meV_per_atom": 34, "cohesive_energy_eV_per_atom": 3.94, "band_gap_eV": 1.1, "gap_is_direct": false, "least_direct_gap_eV": 1.16, "density_g_per_cm3": 6.87, "volume_Å3_per_atom": 28.28, "magnetic_order": "none", "formation_energy_with_spin_orbit_eV_per_atom": -0.263, "band_gap_with_spin_orbit_eV": 0.98, "least_direct_gap_with_spin_orbit_eV": 1.01, "dimensions_of_bonding": 2, "is_polar": false, "nearest_neighbours_Å": {"Mo–Te": 2.72}, "neighbours": {"Mo": "6 Te at 2.72 Å [MoTe₆ trigonal prism]", "Te": "3 Mo at 2.72 Å"}, "shortest_distances_of_other_pairs_Å": {"Mo–Mo": 3.54}, "lowest_mixture_of_other_formulas": [{"formula": "MoTe3", "space_group": "P2_1/c", "share_of_atoms": 0.533, "formation_energy_eV_per_atom": -0.172, "structure_is_by_analogy": true}, {"formula": "Mo3Te4", "space_group": "R-3", "share_of_atoms": 0.467, "formation_energy_eV_per_atom": -0.291, "structure_is_from": "the Materials Project"}], "energy_above_that_mixture_meV_per_atom": -44}, "measured": ["Measured on MoTe2 (2H hexagonal, P63/mmc): band gap 0.83 eV.", "Measured on MoTe2 (phase not stated): band gap 1.0 eV (bulk).", "Measured on MoTe2 (phase not stated): band gap 1.0 eV (layer-type structure).", "Measured on MoTe2 (P63/mmc): cohesive energy 4.05 eV per atom (heats of formation).", "Measured on MoTe2 (hexagonal, P63/mmc): density 7.7 g/cm³ (298 K).", "Measured on MoTe2 (P63/mmc): density 7.7 g/cm³.", "Measured on MoTe2 (P21/m): formation enthalpy -84 kJ/mol (powder, 298.15 K, quoted from O'Hare and Hope).", "Measured on Te2Mo (P63/mmc): smallest direct gap 1.03 eV (room-temperature photoluminescence).", "Measured on MoTe2 (P63/mmc): smallest direct gap 1.06 eV (roughly, as the A exciton's energy, at an unstated temperature, by spectroscopic ellipsometry, on exfoliated multilayer flakes).", "Measured on Te2Mo (P63/mmc): volume 24.96 Å³/atom (diffraction)."], "notes_on_the_results": {"notes": ["In a separate calculation of its elastic constants at 0 K, a strain lowered the structure's energy, so it came out mechanically unstable. These values are for it undistorted.", "Through its 6 Te, Mo shares edges with 6 Mo.", "The strongest bonds, judged by their lengths, form layers, and the shortest contact between those is Te–Te at 4.24 Å.", "The crystal lies 34 meV per atom above another structure of this formula, a measured one (COD 9009147) in space group P6_3/mmc. That structure has a formation energy of −0.306 eV per atom and 25.7 Å³ per atom, and is listed with 6 atoms in its primitive cell. On its own mesh of k-points, that structure's gap is 0.9 eV in r²SCAN+rVV10 (a full calculation, which looks between those k-points, may find it up to 1 eV narrower, or closed).", "No moments survive from a start with parallel spins.", "The band gap is indirect, from H to a point near k = (0.2, 0.19, 0). The least direct gap lies at H. Here k is in the reciprocal axes of the conventional cell."]}, "run_times": {"relaxation_and_ground_state": ["The learned potential PET-MAD, first guess at the structure, which DFT may not use (3 atoms): 13 s on 4 vCPUs (AMD EPYC).", "r²SCAN+rVV10 single point, 2 runs (3 atoms): 5 s (108 k-points) and 8 s (147 k-points, spin-polarised) on 4 vCPUs (AMD EPYC).", "r²SCAN+rVV10 relaxation, 2 runs (3 atoms): 10 s (147 k-points, 7 steps) and 13 s (605 k-points, 5 steps) on 4 vCPUs (AMD EPYC).", "r²SCAN+rVV10 single point with band energies, 3 runs (3 atoms, 147 k-points): from 3 s (bands at 24 k-points) to 8 s (bands at 78 k-points) on 4 vCPUs (AMD EPYC), summing to 16 s.", "r²SCAN+rVV10+SOC single point with band energies (3 atoms, 108 k-points, bands at 11 k-points): 8 s on 4 vCPUs (AMD EPYC).", "r²SCAN+rVV10+SOC single point with band energies (3 atoms, 108 k-points, with a search for the band edges over many further k-points): 6 s on 16 vCPUs (AMD EPYC).", "Together these used 6.5 vCPU-minutes."]}}